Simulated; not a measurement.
{"formula": "BaAg4Cu3F12", "space_group": "Im-3", "property": "electronic permittivity and Born charges", "method": {"name": "HSE06 perturbation theory, with the ions held, on the structure from r²SCAN, in its magnetic order", "program": "dft", "known_error": "In our tests of HSE06 on 15 magnetic insulators, beside four in which it gave no value or didn't finish, the electronic permittivity was typically 6% from the measured one, and no crystal's mean error was much over 10%, except in two compounds of Eu, whose values were 20 and 51% too high."}, "notes": ["The indices and the reflectance, at normal incidence, hold well below the gap and above the vibrations, and the polarisability is by Clausius and Mossotti's relation.", "Tensors have x along a and y in the plane of a and b, and a Born tensor is that of the atom at its site's listed position, with a row for each direction of the field.", "The remaining notes are on the crystal's structure and ground state.", "r²SCAN can choose the wrong magnetic order, or give one to a crystal that really has none."], "caution": "Some of these results are doubtful; see the notes after them.", "values": {"electronic_permittivity": 2.63, "refractive_index": 1.62, "principal_refractive_indices": [1.622, 1.622, 1.622], "birefringence": 0.0, "reflectance_below_the_gap": 0.056, "electronic_polarisability_Å3_per_formula_unit": 25.1, "electronic_permittivity_tensor": [[2.63, 0, 0], [0, 2.63, 0], [0, 0, 2.63]], "born_charges_e": [{"site": "Ag", "mean": 1.32, "tensor": [[1.32, -0.12, -0.12], [-0.12, 1.32, -0.12], [-0.12, -0.12, 1.32]]}, {"site": "Ba", "mean": 2.75}, {"site": "Cu", "mean": 1.96, "tensor": [[2.61, 0, 0], [0, 1.05, 0], [0, 0, 2.21]]}, {"site": "F", "mean": -1.16, "tensor": [[-1.16, 0, 0], [0, -1.07, 0.34], [0, 0.31, -1.24]]}]}, "structure": {"cell": {"a": 8.419}, "sites": [["Ag", "8c", 0.25, 0.25, 0.25], ["Ba", "2a", 0, 0, 0], ["Cu", "6b", 0, 0.5, 0.5], ["F", "24g", 0, 0.1493, 0.3318]], "relaxed_in": "r²SCAN", "starting_structure": "a calculated one from the Alexandria database"}, "ground_state": {"method": "r²SCAN", "program": "dft", "energy_above_hull_meV_per_atom": 92, "magnetic_order": "ferromagnetic", "kind_of_order_is_decided_in_this_method": false}, "notes_on_the_results": {"notes": ["Where the gap without exact exchange is narrow or closed, as it is here, HSE06's electronic permittivity can be far off.", "The structure's stability wasn't tested in HSE06. In r²SCAN a vibration at Γ is imaginary, at 92i cm⁻¹.", "The remaining notes are on the crystal's structure and ground state.", "The magnetic order is undecided, since the lowest states are too close to rank with confidence.", "The gap depends on the order: in r²SCAN and on the same k-points, another state, with opposed spins and no net moment, has a gap that is 0.12 eV wider.", "Without a U, the gap in r²SCAN of a compound with moments on an open d shell can be several times too narrow."]}, "run_times": {"this_property": ["HSE06 single point (20 atoms, 3×3×3 k-mesh, spin-polarised): 29 s on 16 vCPUs (AMD EPYC).", "HSE06 DFPT permittivity and Born charges with their ground state (20 atoms, 3×3×3 k-mesh, further k-points of its own for the field's response, spin-polarised): 3.5 min on 32 vCPUs (Intel Xeon).", "Together these used 2.0 vCPU-hours."]}}